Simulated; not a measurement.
{"material": "amorphous Hf₀.₇Ga₀.₃O₁.₈₅ on monolayer MoS₂", "family": "amorphous insulators on monolayer channels", "design": {"channel": "MoS2", "host": "Hf", "guest": "Ga", "share": 0.3, "nitrogen": 0}, "what": "one periodic stack of amorphous Hf₀.₇Ga₀.₃O₁.₈₅ and monolayer MoS₂, with two interfaces", "formula": "Ga12Hf28Mo12H8O78S24", "method": "A stack is periodic, with one perfect trigonal prismatic sheet of 12 formula units between the two faces of a film of the insulator. The film was melted and quenched alone by the learned potential PET-MAD, with every mass set to 25 u, and four hydrogens on each face, which extra anions balance (two H₂O in an oxide). Restraints kept it within 21 Å, the anions apart, and each hydrogen on an anion near its face. That potential, with D3's dispersion, laid the sheet on the film and set the stack's height. Then r²SCAN+rVV10 relaxed its atoms for up to about eight steps at Γ, and r²SCAN at one other k-point lined up the sheet and the film's middle by the potentials at their atoms. The insulator's edges are medians over 6 cells of the glass alone, which PET-MAD quenched and r²SCAN relaxed. They are from PBE0 with 1/ε∞ of exact exchange, in one snapshot of PET-MAD's zero-point and 300 K vibrations. The sheet is cut from the 2H crystal, as r²SCAN+rVV10 relaxes that. Its edges are the free sheet's in HSE06, each moved as spin–orbit coupling moves r²SCAN's. The code is our DFT code, but for the crystal, the spin–orbit shifts and the glass's ε∞, which are VASP's.", "check_against_measurements": {"summary": "This method failed its check, against 20 barriers for holes by photoemission on MoS₂ and WS₂ of one or more layers. A change of insulator was 1.31 eV off (root mean square), where 0.5 was allowed and predicting no change gives 1.28. The values were 1.0 eV off, and the worst, one each of TiO₂ and ZnO, 2.5 eV. Three changes of channel on silica were 0.95 eV off, against 0.57. Six conduction edges by internal photoemission were from 0.4 eV too low to 1.4 eV too high. These figures are from before hydrogen was tethered to the anions in the melt. The channel's gap, which the barrier for electrons subtracts, is unchecked, as are the density, the permittivity and the bonds.", "properties": {}}, "caveats": ["The barriers rest on the dipoles of the film's faces, which the potential and the assumed amount of hydrogen set, and the standard errors leave that out. The potential feels no long-range field, and nothing keeps a film unpolarised. So a stack's barriers are for the film's middle, between faces whose own can differ by 2 eV. An insulator that is grown on a sheet may meet it quite differently, and its screening of the sheet's gap isn't included.", "A stack has a gap if r²SCAN gives it over 0.3 eV at its one k-point. The others are averaged in, and the mean is unsound if they are the majority.", "By our own rule, a cell is partly crystallised if its cations' strongest Bragg peak is over half a perfect crystal's. Glassy ones have 0.15 to 0.4 of it, and some lie between.", "The hybrid's gaps of these glasses can miss those of real films by about 2 eV either way. Silica's is 9.9 eV against a measured 8.9 (Afanas'ev and Stesmans, 2000).", "The quick quench leaves defects in some films, such as molecules of water, or silicon with under four anions."], "against_photoemission": "This very pair wasn't compared. In the check's HfO₂ on multilayer MoS₂, the barrier for holes is 0.19 eV above the median of 2 series of measurements (whose values span 0.2 eV). This design may miss by another amount.", "this_stack": {"electron_barrier_ev": 2.088, "hole_barrier_ev": 1.792, "r2scan_gap_at_one_k_point_ev": 2.116}, "mean_of_all_stacks": {"electron_barrier_ev": 1.877, "hole_barrier_ev": 2.002, "percent_with_a_gap": 100.0}, "partly_crystallised": false, "strongest_bragg_peak_of_the_cations": 0.403, "closest_pair_across_without_hydrogen": {"atoms": "S–O", "angstrom": 3.13}, "hydrogens_on_no_anion": 0, "oxygens_with_two_or_more_hydrogens": 0, "quench_ps": 14.7, "structure_from_learned_potential": {"lattice_angstrom": [[11.0, 0.0, 0.0], [-5.5, 9.526, 0.0], [0.0, 0.0, 23.522]], "sites_fractional": [["Mo", 0.1844, 0.6647, 0.0553], ["S", 0.8516, 0.332, 0.9878], ["S", 0.8516, 0.3323, 0.1193], ["Mo", 0.3514, 0.9976, 0.0545], ["S", 0.02, 0.6659, 0.9893], ["S", 0.0165, 0.6644, 0.1208], ["Mo", 0.1832, 0.1646, 0.0539], ["S", 0.8515, 0.8313, 0.9882], ["S", 0.8497, 0.8308, 0.1206], ["Mo", 0.3507, 0.4996, 0.0539], ["S", 0.0163, 0.1635, 0.988], ["S", 0.0177, 0.1652, 0.1202], ["Mo", 0.5181, 0.8312, 0.0547], ["S", 0.1842, 0.5001, 0.9881], ["S", 0.1842, 0.4978, 0.1208], ["Mo", 0.5192, 0.3317, 0.0527], ["S", 0.183, 0.9974, 0.9891], ["S", 0.1842, 0.9987, 0.1203], ["Mo", 0.6844, 0.6649, 0.0538], ["S", 0.3501, 0.3328, 0.9877], ["S", 0.3528, 0.3316, 0.1181], ["Mo", 0.8508, 0.9971, 0.0544], ["S", 0.5179, 0.6658, 0.988], ["S", 0.5179, 0.6647, 0.1203], ["Mo", 0.6842, 0.1644, 0.0537], ["S", 0.3514, 0.8298, 0.9891], ["S", 0.3519, 0.8321, 0.1211], ["Mo", 0.8511, 0.4991, 0.0539], ["S", 0.5174, 0.1633, 0.9873], ["S", 0.5183, 0.1661, 0.1198], ["Mo", 0.0164, 0.8304, 0.0549], ["S", 0.6856, 0.4996, 0.987], ["S", 0.6835, 0.498, 0.1196], ["Mo", 0.0185, 0.3319, 0.0539], ["S", 0.6843, 0.9971, 0.9882], ["S", 0.6847, 0.9988, 0.1203], ["O", 0.9222, 0.379, 0.4985], ["Hf", 0.9821, 0.6836, 0.7107], ["Ga", 0.5955, 0.0815, 0.4338], ["O", 0.3776, 0.1302, 0.7626], ["O", 0.3272, 0.3782, 0.7947], ["O", 0.4807, 0.7878, 0.558], ["O", 0.5724, 0.6711, 0.7408], ["O", 0.5358, 0.4199, 0.7296], ["O", 0.0188, 0.2175, 0.7545], ["O", 0.1598, 0.8141, 0.7764], ["Hf", 0.8417, 0.4615, 0.4364], ["O", 0.4178, 0.7462, 0.6749], ["Hf", 0.8963, 0.9071, 0.6037], ["O", 0.2826, 0.3819, 0.2371], ["O", 0.7079, 0.1319, 0.4982], ["Hf", 0.6168, 0.8517, 0.703], ["Hf", 0.3456, 0.0918, 0.5214], ["O", 0.0347, 0.5999, 0.405], ["O", 0.3312, 0.5184, 0.6278], ["Hf", 0.5052, 0.3429, 0.8088], ["Ga", 0.1168, 0.7163, 0.8474], ["Hf", 0.9707, 0.9979, 0.7623], ["O", 0.268, 0.1816, 0.4614], ["O", 0.2779, 0.279, 0.6807], ["Hf", 0.2724, 0.3754, 0.4605], ["O", 0.0694, 0.3088, 0.4264], ["O", 0.2875, 0.1752, 0.5868], ["Hf", 0.642, 0.5578, 0.3799], ["O", 0.6362, 0.2665, 0.7905], ["Hf", 0.6412, 0.4637, 0.5361], ["Hf", 0.9211, 0.1954, 0.6744], ["Ga", 0.2548, 0.0212, 0.8175], ["O", 0.1613, 0.9313, 0.3692], ["O", 0.1762, 0.4702, 0.3356], ["O", 0.0815, 0.367, 0.6435], ["O", 0.2709, 0.5697, 0.4659], ["Hf", 0.8094, 0.8375, 0.4652], ["Hf", 0.3874, 0.4718, 0.7149], ["O", 0.7547, 0.2604, 0.407], ["Hf", 0.3032, 0.7496, 0.7484], ["O", 0.8142, 0.9769, 0.5337], ["O", 0.5798, 0.5107, 0.6183], ["Hf", 0.2837, 0.0933, 0.6678], ["Hf", 0.3457, 0.7796, 0.4874], ["O", 0.4788, 0.2128, 0.3343], ["Ga", 0.164, 0.5564, 0.631], ["O", 0.9387, 0.6625, 0.8634], ["Hf", 0.6507, 0.0028, 0.5631], ["Ga", 0.1867, 0.5754, 0.3941], ["O", 0.6638, 0.7538, 0.3976], ["O", 0.7128, 0.2713, 0.2472], ["O", 0.6837, 0.8088, 0.6233], ["O", 0.6527, 0.4556, 0.4488], ["O", 0.7955, 0.5024, 0.7101], ["O", 0.0993, 0.9865, 0.7087], ["O", 0.9027, 0.1646, 0.314], ["Ga", 0.7122, 0.6824, 0.7921], ["Ga", 0.821, 0.3805, 0.7631], ["O", 0.1716, 0.8173, 0.4858], ["O", 0.6394, 0.5324, 0.8376], ["Hf", 0.2175, 0.3076, 0.5993], ["Ga", 0.024, 0.177, 0.3683], ["O", 0.209, 0.2278, 0.3517], ["Hf", 0.5156, 0.6327, 0.5792], ["O", 0.2237, 0.6374, 0.8305], ["Hf", 0.1119, 0.4219, 0.8013], ["O", 0.8302, 0.194, 0.5938], ["O", 0.3535, 0.9518, 0.695], ["Ga", 0.6344, 0.4068, 0.6646], ["Hf", 0.3083, 0.1224, 0.3828], ["Hf", 0.5245, 0.8225, 0.3694], ["O", 0.0086, 0.524, 0.7549], ["O", 0.5193, 0.2613, 0.525], ["O", 0.908, 0.0395, 0.4279], ["O", 0.4185, 0.0615, 0.4405], ["O", 0.1109, 0.2755, 0.527], ["O", 0.9074, 0.3591, 0.8324], ["O", 0.4508, 0.6717, 0.3141], ["O", 0.959, 0.8568, 0.531], ["O", 0.257, 0.5426, 0.7396], ["O", 0.3265, 0.7662, 0.3964], ["Hf", 0.0374, 0.7232, 0.5605], ["Hf", 0.5504, 0.1088, 0.7259], ["O", 0.0208, 0.1083, 0.622], ["O", 0.2238, 0.695, 0.5669], ["O", 0.8297, 0.9859, 0.7001], ["O", 0.9432, 0.7552, 0.6334], ["O", 0.6602, 0.6708, 0.5169], ["O", 0.5485, 0.8868, 0.4558], ["Ga", 0.8645, 0.3748, 0.5734], ["O", 0.8837, 0.7715, 0.755], ["O", 0.5944, 0.0284, 0.3539], ["O", 0.7739, 0.8768, 0.813], ["O", 0.4285, 0.4621, 0.3981], ["O", 0.772, 0.2252, 0.7129], ["Hf", 0.3611, 0.8616, 0.6205], ["O", 0.3608, 0.2053, 0.8681], ["O", 0.5073, 0.2098, 0.665], ["O", 0.1753, 0.7046, 0.6764], ["Hf", 0.3412, 0.4589, 0.313], ["O", 0.3931, 0.4428, 0.5322], ["O", 0.588, 0.9991, 0.6471], ["O", 0.7162, 0.3882, 0.5971], ["O", 0.1061, 0.0567, 0.8285], ["Ga", 0.2198, 0.2457, 0.8555], ["O", 0.2518, 0.9011, 0.8747], ["O", 0.7563, 0.462, 0.3526], ["O", 0.8636, 0.5716, 0.5167], ["O", 0.2207, 0.9301, 0.5994], ["O", 0.8795, 0.7269, 0.4207], ["O", 0.991, 0.5386, 0.6086], ["O", 0.5625, 0.5078, 0.2987], ["O", 0.1238, 0.3303, 0.8724], ["O", 0.4458, 0.9797, 0.5456], ["Ga", 0.0716, 0.7851, 0.4158], ["Hf", 0.6699, 0.2486, 0.3273], ["Hf", 0.9238, 0.1933, 0.4883], ["O", 0.5176, 0.9151, 0.7627], ["H", 0.3028, 0.323, 0.2138], ["H", 0.5924, 0.4574, 0.2744], ["H", 0.7746, 0.2929, 0.2154], ["H", 0.9571, 0.2182, 0.2817], ["H", 0.7284, 0.9012, 0.842], ["H", 0.8627, 0.2806, 0.858], ["H", 0.8857, 0.5709, 0.8803], ["H", 0.2493, 0.9351, 0.9126]]}, "structure_after_r2scan": {"lattice_angstrom": [[11.0, 0.0, 0.0], [-5.5, 9.526, 0.0], [0.0, 0.0, 23.522]], "sites_fractional": [["Mo", 0.2682, 0.692, 0.0561], ["S", 0.9347, 0.359, 0.9893], ["S", 0.9341, 0.3586, 0.1221], ["Mo", 0.435, 0.025, 0.056], ["S", 0.1022, 0.6921, 0.9898], ["S", 0.1007, 0.6912, 0.1225], ["Mo", 0.2683, 0.193, 0.0566], ["S", 0.9342, 0.8585, 0.9896], ["S", 0.9339, 0.8585, 0.1227], ["Mo", 0.4343, 0.5259, 0.0565], ["S", 0.1022, 0.1921, 0.9899], ["S", 0.1004, 0.1921, 0.1225], ["Mo", 0.6015, 0.8589, 0.0559], ["S", 0.2683, 0.5257, 0.9895], ["S", 0.2674, 0.5259, 0.1226], ["Mo", 0.6006, 0.3583, 0.0561], ["S", 0.2674, 0.0255, 0.9911], ["S", 0.2681, 0.0253, 0.1227], ["Mo", 0.7677, 0.6921, 0.056], ["S", 0.4343, 0.3601, 0.99], ["S", 0.4353, 0.3594, 0.1229], ["Mo", 0.9347, 0.025, 0.056], ["S", 0.6008, 0.6918, 0.9897], ["S", 0.6013, 0.6926, 0.1227], ["Mo", 0.7676, 0.1919, 0.0557], ["S", 0.4346, 0.8583, 0.9894], ["S", 0.435, 0.8587, 0.1226], ["Mo", 0.9342, 0.5254, 0.0557], ["S", 0.6008, 0.1919, 0.9892], ["S", 0.6008, 0.1913, 0.1221], ["Mo", 0.1002, 0.8579, 0.0564], ["S", 0.7665, 0.5246, 0.9898], ["S", 0.7677, 0.5251, 0.1223], ["Mo", 0.1016, 0.3592, 0.0559], ["S", 0.7684, 0.0253, 0.9894], ["S", 0.768, 0.0258, 0.1224], ["O", 0.9021, 0.3748, 0.5006], ["Hf", 0.9577, 0.6662, 0.7067], ["Ga", 0.5743, 0.0756, 0.434], ["O", 0.3509, 0.1185, 0.7646], ["O", 0.3024, 0.3689, 0.7938], ["O", 0.4535, 0.7795, 0.5583], ["O", 0.5486, 0.6572, 0.7352], ["O", 0.5066, 0.4062, 0.7296], ["O", 0.9937, 0.2063, 0.7534], ["O", 0.1191, 0.7829, 0.7709], ["Hf", 0.8215, 0.4571, 0.438], ["O", 0.3977, 0.7375, 0.6751], ["Hf", 0.8718, 0.9016, 0.6043], ["O", 0.2735, 0.3714, 0.2356], ["O", 0.6844, 0.1266, 0.4991], ["Hf", 0.5965, 0.8463, 0.704], ["Hf", 0.3176, 0.0795, 0.5193], ["O", 0.0154, 0.594, 0.4067], ["O", 0.3033, 0.5095, 0.6246], ["Hf", 0.4809, 0.3366, 0.8083], ["Ga", 0.0872, 0.7049, 0.8443], ["Hf", 0.9475, 0.9871, 0.7604], ["O", 0.2457, 0.1742, 0.4587], ["O", 0.2545, 0.2697, 0.6786], ["Hf", 0.2518, 0.369, 0.4601], ["O", 0.0491, 0.3063, 0.4253], ["O", 0.2611, 0.1632, 0.5849], ["Hf", 0.6221, 0.5508, 0.3797], ["O", 0.6083, 0.2558, 0.791], ["Hf", 0.6068, 0.4505, 0.5353], ["Hf", 0.8976, 0.187, 0.6738], ["Ga", 0.2384, 0.0307, 0.8245], ["O", 0.1419, 0.9257, 0.3682], ["O", 0.1594, 0.4661, 0.3341], ["O", 0.0555, 0.3577, 0.6416], ["O", 0.2519, 0.5629, 0.4658], ["Hf", 0.7864, 0.8316, 0.4657], ["Hf", 0.3623, 0.4629, 0.7117], ["O", 0.7376, 0.2549, 0.4088], ["Hf", 0.2784, 0.7389, 0.7474], ["O", 0.7915, 0.9727, 0.5333], ["O", 0.5489, 0.5015, 0.6204], ["Hf", 0.2588, 0.0823, 0.666], ["Hf", 0.3222, 0.7736, 0.4867], ["O", 0.4657, 0.2071, 0.3346], ["Ga", 0.1375, 0.5456, 0.6277], ["O", 0.9261, 0.666, 0.8765], ["Hf", 0.6254, 0.9956, 0.5633], ["Ga", 0.165, 0.566, 0.394], ["O", 0.6396, 0.744, 0.3987], ["O", 0.7141, 0.2811, 0.2486], ["O", 0.6583, 0.8018, 0.6222], ["O", 0.6302, 0.4495, 0.4489], ["O", 0.7658, 0.4895, 0.7113], ["O", 0.076, 0.9808, 0.7068], ["O", 0.8779, 0.1753, 0.3164], ["Ga", 0.687, 0.6687, 0.7855], ["Ga", 0.7918, 0.365, 0.7625], ["O", 0.1505, 0.8165, 0.4855], ["O", 0.6219, 0.5265, 0.8349], ["Hf", 0.1921, 0.2965, 0.5976], ["Ga", 0.0014, 0.1734, 0.3675], ["O", 0.1828, 0.2156, 0.3479], ["Hf", 0.4936, 0.6284, 0.5793], ["O", 0.1948, 0.6257, 0.8289], ["Hf", 0.0852, 0.414, 0.7991], ["O", 0.8016, 0.1871, 0.5954], ["O", 0.3271, 0.9406, 0.695], ["Ga", 0.6064, 0.3964, 0.6646], ["Hf", 0.2889, 0.1172, 0.3806], ["Hf", 0.5043, 0.8163, 0.3697], ["O", 0.98, 0.4993, 0.7489], ["O", 0.4924, 0.2493, 0.5232], ["O", 0.8842, 0.0347, 0.4267], ["O", 0.3952, 0.0513, 0.4391], ["O", 0.0891, 0.2676, 0.5249], ["O", 0.8828, 0.3599, 0.8331], ["O", 0.4336, 0.6671, 0.3134], ["O", 0.9356, 0.8511, 0.5311], ["O", 0.2341, 0.5326, 0.7387], ["O", 0.3054, 0.7576, 0.3961], ["Hf", 0.011, 0.7168, 0.5598], ["Hf", 0.5221, 0.0963, 0.7268], ["O", 0.9992, 0.1044, 0.6199], ["O", 0.1957, 0.6842, 0.5649], ["O", 0.8124, 0.9752, 0.6945], ["O", 0.9189, 0.7492, 0.6328], ["O", 0.6369, 0.6654, 0.5171], ["O", 0.527, 0.8802, 0.4566], ["Ga", 0.8373, 0.3687, 0.5744], ["O", 0.863, 0.7607, 0.7538], ["O", 0.5777, 0.0224, 0.3543], ["O", 0.7329, 0.8677, 0.8003], ["O", 0.4045, 0.4505, 0.3958], ["O", 0.743, 0.2064, 0.7146], ["Hf", 0.3363, 0.85, 0.6203], ["O", 0.3333, 0.2025, 0.8702], ["O", 0.4819, 0.1989, 0.6657], ["O", 0.1544, 0.6927, 0.6746], ["Hf", 0.3255, 0.4555, 0.3118], ["O", 0.3775, 0.4341, 0.5305], ["O", 0.5621, 0.9884, 0.6477], ["O", 0.6871, 0.3813, 0.5965], ["O", 0.0793, 0.0502, 0.8284], ["Ga", 0.1907, 0.2419, 0.8537], ["O", 0.2275, 0.8896, 0.8705], ["O", 0.739, 0.4563, 0.3545], ["O", 0.838, 0.5641, 0.5171], ["O", 0.1952, 0.9185, 0.5995], ["O", 0.8589, 0.7221, 0.4207], ["O", 0.9617, 0.5327, 0.6114], ["O", 0.5462, 0.5031, 0.2982], ["O", 0.0956, 0.3257, 0.872], ["O", 0.4208, 0.9717, 0.5455], ["Ga", 0.0506, 0.7801, 0.415], ["Hf", 0.6589, 0.2443, 0.3282], ["Hf", 0.9003, 0.1884, 0.4871], ["O", 0.4911, 0.9038, 0.7632], ["H", 0.2188, 0.2743, 0.225], ["H", 0.5639, 0.4419, 0.2747], ["H", 0.7965, 0.3256, 0.2253], ["H", 0.9289, 0.2241, 0.2826], ["H", 0.6872, 0.8926, 0.8293], ["H", 0.8419, 0.2902, 0.8627], ["H", 0.8521, 0.5696, 0.8736], ["H", 0.2366, 0.9169, 0.9105]]}, "definitions": "The barrier for holes is the channel's valence edge less the insulator's, and that for electrons is the insulator's conduction edge less the channel's. By our own rule, the glass's valence edge passes over one filled level for every 20 anions, which in oxides usually puts it 0.2 to 0.7 eV under the highest, and with nitrogen can put it further. Its conduction edge passes over up to as many empty levels that are spread over fewer than ten atoms.", "run_times": ["r²SCAN and HSE06 on the channel in our DFT code, 2 runs (3 to 12 atoms): 8 to 30 s each on 16 vCPUs (AMD EPYC, Intel Xeon).", "melt, quench and vibrations of the glass with PET-MAD, 6 runs (114 atoms): 1,248 to 3,515 s each on 4 vCPUs (AMD EPYC, Intel Xeon).", "r²SCAN relaxation of the glass in our DFT code, 6 runs (114 atoms): 141 to 385 s each on 16 vCPUs (AMD EPYC).", "levels of the glass in our DFT code, once with HSE06 and twice with dielectric-dependent PBE0, 6 runs (114 atoms): 635 to 1,113 s each on 16 vCPUs (AMD EPYC, Intel Xeon).", "melt and quench of the film with PET-MAD, 16 runs (126 atoms): 1,435 to 2,856 s each on 4 vCPUs (AMD EPYC, Intel Xeon).", "relaxation of the sheet on the film with PET-MAD and D3, 16 runs (162 atoms): 470 to 765 s each on 4 vCPUs (AMD EPYC).", "r²SCAN+rVV10 relaxation of the stack in our DFT code, 16 runs (162 atoms): 79 to 251 s each on 16 vCPUs (AMD EPYC, Intel Xeon)."]}